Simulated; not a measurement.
{"formula": "RbAuPuSe3", "space_group": "Cmcm", "property": "magnetic ground state among collinear orders", "method": {"name": "r²SCAN+rVV10", "program": "dft", "known_error": "On compounds of Ce, Yb and the actinides in our tests, it told rightly whether a magnet has a net moment or is an antiferromagnet in 29 of 41, and gave moments to 30 of 43 that have no magnetic order."}, "notes": ["The moments are spins alone, and a site's is that within a sphere whose radius is about 0.4 of its atom's shortest bond.", "A label such as Se1 counts that element's sites, in the structure's order.", "The values with spin–orbit coupling rest on a further run, with no atom moved and the spins started along c. All the others leave it out. A small change in an actinide's spin doesn't show that the coupling matters little.", "A partly filled 5f shell has several states in r²SCAN, and a calculation can end in one that is up to 0.1 eV per atom above the lowest, with another gap and another ranking of the magnetic orders.", "The moments on plutonium are the spins alone, without the orbital moment, which opposes the spin and is usually as large or larger. The real moments on plutonium, and their order, may be quite different, or they may vanish. With five 5f electrons plutonium's real moment is about 1 μB at most, and with six it is zero, so a larger spin here doesn't mean a larger real moment.", "r²SCAN puts the filled 5f levels of plutonium too high and the empty ones too low, so the real gap may be much wider than r²SCAN's."], "caution": "Some of these results are doubtful; see the notes after them.", "values": {"magnetic_order": "antiferromagnetic", "kind_of_order_is_decided_in_this_method": true, "net_moment_μB_per_formula_unit": 0.0, "site_moments_μB": {"Au": [0.09, -0.09], "Pu": [4.32, -4.32], "Se1": [0.13, -0.13], "Se2": [0.11, -0.11]}, "with_spin_orbit": {"sizes_of_spin_moments_μB": {"Pu": 4.1}}, "without_it_on_the_same_k_points": {"sizes_of_spin_moments_μB": {"Pu": 4.32}}}, "structure": {"cell": {"a": 4.211, "b": 14.833, "c": 10.72}, "sites": [["Rb", "4c", 0, 0.2522, 0.25], ["Au", "4c", 0, 0.547, 0.25], ["Pu", "4a", 0, 0, 0], ["Se", "4c", 0, 0.9352, 0.25], ["Se", "8f", 0, 0.3729, 0.5405]], "relaxed_in": "r²SCAN+rVV10", "starting_structure": "a calculated one from the Alexandria database"}, "ground_state": {"method": "r²SCAN+rVV10", "program": "dft", "energy_above_hull_meV_per_atom": 0}, "notes_on_the_results": {"notes": ["By their coarse meshes of k-points, the list's energies can be several meV off.", "Spins are parallel out to 6.82 Å, and opposed in all of the Pu–Pu pairs at 7.71 Å and in none at 8.42 Å. The spins form alternating (010) layers, 7.4 Å apart. The pairs that Se bridges at over 140° are Pu–Se–Pu at 5.36 Å (141°), all parallel.", "This is the lowest state found from nine collinear starts. The list's distances and energies, per Pu, are from rougher runs with fewer k-points, on the structure relaxed from parallel spins. With the two compared states relaxed and with the full k-points, this state lies 19.6 meV per Pu below parallel spins. The list leaves out further states, from +22 up.", "This order ends lower than in the list, after a relaxation that strains the crystal by up to 1.2% and shifts atoms by up to 0.06 Å.", "The ground state's band edges weren't searched for again with spin–orbit coupling, so its gap with that may be too wide."]}}